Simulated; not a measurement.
{"formula": "Ag2AuAsSe4", "space_group": "I-4", "property": "Mössbauer parameters", "of": {"nucleus": "197Au"}, "method": {"name": "r²SCAN+rVV10", "program": "dft", "known_error": "Those of linear gold(I) were 11 to 38% too small, and those of square-planar gold(III) up to 1.9 mm/s off, most of all where the measured one is near zero."}, "notes": ["Spin–orbit coupling is left out, which can move the gradients at and beside Au. In our tests it moved some heavy elements' by next to nothing, and Bi's in Bi₂Se₃ by over half.", "The remaining notes are on the crystal's structure and ground state.", "r²SCAN+rVV10 puts Cu's and Ag's filled d levels too high, so such a compound's gap is typically 0.6 to 1.1 eV too narrow, and can close."], "values": {"sites": {"Au": {"isomer_shift_mm_per_s": null, "quadrupole_splitting_mm_per_s": -0.37, "Vzz_1e21_V_per_m2": -3.52, "asymmetry": 0, "Vzz_axis": "along c"}}}, "structure": {"cell": {"a": 5.964, "c": 11.465}, "sites": [["Ag", "2a", 0, 0, 0], ["Ag", "2c", 0, 0.5, 0.25], ["Au", "2b", 0, 0, 0.5], ["As", "2d", 0, 0.5, 0.75], ["Se", "8g", 0.2276, 0.2656, 0.6298]], "relaxed_in": "r²SCAN+rVV10", "starting_structure": "a calculated one from the Alexandria database"}, "ground_state": {"method": "r²SCAN+rVV10", "program": "dft", "energy_above_hull_meV_per_atom": 124, "magnetic_order": "none"}, "notes_on_the_results": {"notes": ["The parameters are for atoms at rest. Velocities are for the γ ray of 77.3 keV. The splitting has the sign of eQVzz, for the ground level's tabulated quadrupole moment Q of +547 mb (Stone, IAEA, INDC(NDS)-0833, 2021).", "At Au the isomer shift comes out as −1.38 mm/s.", "By Löwdin's projections in the DFT code, Au's d orbitals hold 9.73 electrons, and dxy + dx²−y² − (dxz + dyz)/2 − dz² is −0.01, with z along the axis of Vzz. These counts move charge from anions to cations, so they compare only between sites with like neighbours, and to about 0.03 electron. A positive imbalance makes Vzz more positive, but uneven p orbitals, which aren't counted, often outweigh it.", "The isomer shift is against a source in Pt, from the density at the nucleus by a straight line that is fitted to the measured shifts of 12 sites. It misses those by nearly a fifth of their range, so the shift isn't given as a value."]}, "run_times": {"this_property": ["r²SCAN+rVV10 single point with electric field gradients (8 atoms, 2,000 k-points): 5.5 min on 4 vCPUs (Intel Xeon).", "r²SCAN+rVV10 single point with electric field gradients on a coarser k-mesh as a check (8 atoms, 972 k-points): 2.6 min on 4 vCPUs (Intel Xeon).", "r²SCAN+rVV10 single point (8 atoms, 432 k-points): 58 s on 4 vCPUs (AMD EPYC).", "Together these used 36 vCPU-minutes."]}}